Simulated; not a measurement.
{"title": "Li dissolved in hexagonal MoC", "series": ["Guests in hexagonal MoC, between the sites", "Guests in hexagonal MoC, on the Mo site", "Li in conducting carbides, between the sites", "Li in conducting carbides, on a metal's site"], "method": "Plane-wave PAW DFT in our DFT code, in a neutral periodic cell of the ideal crystal, of fixed size, at 0 K, with no zero-point energy or spin–orbit coupling. The learned potential PET-OMat-S 1.0 proposed starting structures, and gives none of the values. r²SCAN relaxed them with quicker settings: a 2×2×2 k-mesh, a smearing of 0.2 eV, coarser grids, larger cores for a host's late metals, and plane waves that fade out around 390 eV. r²SCAN's energies are single points at those structures, on a 6×6×6 mesh (interpolated from a coarser one) with that cutoff at 450 eV and a search for lower electronic and magnetic states, and are extrapolated from a smearing of 0.1 eV to none. PBEsol, RPBE and optB86b-vdW gave single points on the coarse mesh, with spin only where r²SCAN has moments and with those structures stretched to each one's own lattice, and take r²SCAN's correction for the mesh.", "definitions": "A solution energy is that of putting one guest atom in the crystal, and is positive where that costs energy. The guest comes from body-centred cubic Li. A removed host atom goes to a reservoir at either of two limits. Each is where the host meets that pure element (body-centred cubic Mo; diamond) or, if that comes first, where the other element's vacancies cost nothing. Each method has its own limits, which are named as in r²SCAN. These are outer bounds, which ignore antisites, the host's other compounds and any that the guest would form. A relaxation volume is by how much the defect would swell the crystal at a fixed shape (which the bulk modulus also assumes), from the cell's pressure. The strain energy is roughly what that swelling would take off the solution energy, and hasn't been taken off. A route's highest saddle includes the making of any vacancy, and so is its activation energy in equilibrium, along its easiest direction. Routes and sites that aren't listed aren't compared, and may be lower.", "known_errors": "These solution energies haven't been checked against measurements. Interstitials' barriers in compounds haven't been checked against measurements. In compounds, activation energies were on average 51% off the measured ones, and 9 of 10 were too high. That misses our mark for the values. In tests, a final mesh 1.6 times as dense moved 9 solution energies by 0.03 eV on average (0.9% of their size, and 0.06 eV at most). Cells of twice the size moved 15 solution energies by 0.05 eV on average (1.4% of their size, and 0.19 eV at most). VASP in our DFT code's place moved 9 solution energies by 0.01 eV on average (0.3% of their size, and 0.03 eV at most).", "host": {"name": "hexagonal MoC", "structure": "WC type", "space_group": "P-6m2 (187)", "r²SCAN lattice constants, Å": [2.912, 2.912, 2.817], "r²SCAN bulk modulus, GPa": 365, "supercell": "128 sites, at least 11.27 Å from their images", "formation energy, eV per atom": {"r²SCAN": -0.21, "PBEsol": -0.23, "RPBE": -0.18, "optB86b-vdW": -0.23}, "r²SCAN mean Bader charges, e": {"Mo": 1.34, "C": -1.34}, "r²SCAN chemical potentials, in eV from the pure elements'": {"Mo-rich": {"Mo": 0.0, "C": -0.43}, "C-rich": {"Mo": -0.43, "C": 0.0}}}, "sites": {"on the Mo site": {"solution energy, eV": {"against pure Mo": {"r²SCAN": 3.76, "PBEsol": 3.95, "RPBE": 3.56, "optB86b-vdW": 3.78}, "Mo-rich": {"r²SCAN": 3.76, "PBEsol": 3.95, "RPBE": 3.56, "optB86b-vdW": 3.78}, "C-rich": {"r²SCAN": 3.33, "PBEsol": 3.5, "RPBE": 3.19, "optB86b-vdW": 3.33}}, "agreement": "r²SCAN, PBEsol, RPBE and optB86b-vdW put its value against pure Mo from 3.56 to 3.95 eV, a spread of 10% of r²SCAN's value.", "in r²SCAN": {"guest's nearest atoms' distances, Å": {"C": [2.3, 2.3, 2.3, 2.3, 2.3, 2.3], "Mo": [2.74, 2.74, 2.9, 2.9, 2.9, 2.9, 2.91, 2.91]}, "guest's Bader charge, e": 0.85, "guest's Bader volume, Å³": 2.9, "guest's moment, μB": 0.0, "relaxation volume, Å³": -0.8, "those distances in the perfect crystal, Å": {"C": [2.19, 2.19, 2.19, 2.19, 2.19, 2.19], "Mo": [2.82, 2.82]}, "guest's distance from the site, Å": 0.0, "largest move of a host atom, Å": 0.11, "strain energy of the fixed cell, eV": 0.0, "atoms around the guest (x y z from it, Å)": "C 0.00 1.78 1.46; C 0.00 1.78 -1.46; C -1.54 -0.89 1.46; C 1.54 -0.89 1.46; C -1.54 -0.89 -1.46; C 1.54 -0.89 -1.46; Mo 0.00 0.00 2.74; Mo 0.00 0.00 -2.74; Mo -1.44 2.52 0.00; Mo 1.44 2.52 0.00; Mo -2.90 -0.01 0.00; Mo 2.90 -0.01 0.00; Mo -1.46 -2.51 0.00; Mo 1.46 -2.51 0.00"}}, "added, as an interstitial": {"solution energy, eV": {"r²SCAN": 2.38, "PBEsol": 2.4, "RPBE": 2.5, "optB86b-vdW": 2.37}, "agreement": "r²SCAN, PBEsol, RPBE and optB86b-vdW put it from 2.37 to 2.50 eV, a spread of 5% of r²SCAN's value.", "in r²SCAN": {"form": "The guest lies off the sites, 1.68 Å from the nearest.", "guest's nearest atoms' distances, Å": {"C": [1.77, 1.77, 1.77], "Mo": [2.25, 2.25, 2.25, 2.25, 2.25, 2.25]}, "guest's Bader charge, e": 0.75, "guest's Bader volume, Å³": 1.8, "guest's moment, μB": 0.0, "relaxation volume, Å³": 6.1, "atoms around the guest (x y z from it, Å)": "C 1.53 0.88 0.00; C 0.00 -1.77 0.00; C -1.53 0.88 0.00; Mo 1.50 -0.87 -1.44; Mo -1.50 -0.87 -1.44; Mo 1.50 -0.87 1.44; Mo -1.50 -0.87 1.44; Mo 0.00 1.73 -1.44; Mo 0.00 1.73 1.44; C 0.00 -1.69 -2.82; C 0.00 -1.69 2.82; C 1.46 0.85 -2.82; C -1.46 0.85 -2.82; C 1.46 0.85 2.82; C -1.46 0.85 2.82; C -2.92 -1.69 0.00; C 2.92 -1.69 0.00; C 0.00 3.38 0.00", "strain energy of the fixed cell, eV": 0.03}}}, "compared": {"Mo-rich": {"lowest of these sites": {"r²SCAN": "interstitial", "PBEsol": "interstitial", "RPBE": "interstitial", "optB86b-vdW": "interstitial"}, "each route's highest saddle over the guest on its lowest site, eV": {"as an interstitial": {"r²SCAN": 3.96, "PBEsol": 3.56, "RPBE": 3.51, "optB86b-vdW": 3.68}, "by Mo vacancies": {"r²SCAN": 9.3, "PBEsol": 10.07, "RPBE": 8.61, "optB86b-vdW": 9.64}}, "lowest of these routes": {"r²SCAN": "as an interstitial", "PBEsol": "as an interstitial", "RPBE": "as an interstitial", "optB86b-vdW": "as an interstitial"}}, "C-rich": {"lowest of these sites": {"r²SCAN": "interstitial", "PBEsol": "interstitial", "RPBE": "interstitial", "optB86b-vdW": "interstitial"}, "each route's highest saddle over the guest on its lowest site, eV": {"as an interstitial": {"r²SCAN": 3.96, "PBEsol": 3.56, "RPBE": 3.51, "optB86b-vdW": 3.68}, "by Mo vacancies": {"r²SCAN": 8.45, "PBEsol": 9.17, "RPBE": 7.87, "optB86b-vdW": 8.74}}, "lowest of these routes": {"r²SCAN": "as an interstitial", "PBEsol": "as an interstitial", "RPBE": "as an interstitial", "optB86b-vdW": "as an interstitial"}}}, "run_times": ["r²SCAN relaxation of the perfect supercell, in our DFT code (128 atoms): 54 s on 16 vCPUs (AMD EPYC).", "r²SCAN single points at the full cutoff, on the fine mesh with a search for lower electronic states, and on the coarse mesh, in our DFT code (128 atoms): 450 s on 16 vCPUs (AMD EPYC).", "single points in PBEsol, RPBE, optB86b-vdW, in our DFT code (128 atoms): 96 s on 8 vCPUs (AMD EPYC).", "relaxations of a reference crystal or molecule in each functional, in our DFT code, 8 runs (1 to 8 atoms): 5 to 16 s each on 8 vCPUs (AMD EPYC, Intel Xeon).", "a search for single sites' forms with the learned potential PET-OMat-S 1.0, which only proposes structures (128 atoms): 53 s on 4 vCPUs (AMD EPYC).", "r²SCAN relaxations of one site, in our DFT code (128 atoms): 92 s on 8 vCPUs (AMD EPYC 9755).", "r²SCAN single points at the full cutoff, on the fine mesh with a search for lower electronic states, and on the coarse mesh, in our DFT code, 4 runs (128 to 129 atoms): 28 to 47 s each on one H100.", "single points in PBEsol, RPBE, optB86b-vdW, in our DFT code, 2 runs (128 to 129 atoms): 9 to 44 s each on one H100.", "a search for forms and paths with the learned potential PET-OMat-S 1.0, which only proposes structures (129 atoms): 4,320 s on 8 vCPUs (AMD EPYC).", "a stretch of the search for the lowest path, which is many r²SCAN relaxations and elastic bands, in our DFT code, 2 runs (129 atoms): 66 to 154 s each on one H100.", "a search for forms and paths with the learned potential PET-MAD-S 1.6, which only proposes structures (129 atoms): 1,049 s on 8 vCPUs (Intel Xeon)."]}